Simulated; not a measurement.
{"formula": "Tl3NbS4", "space_group": "I-43m", "property": "refractive index and optical absorption", "method": {"name": "r²SCAN with spin–orbit coupling, by independent particles, with the shift that would give HSE06's gap without the coupling, and without excitons, local fields or phonons", "program": "dft", "known_error": "In our tests it missed 15 measured gaps of compounds of Tl, Pb or Bi by 0.4 eV on average, mostly too low, and eight refractive indices were 4% too high."}, "notes": ["Each transition is smeared by 0.1 eV, which limits how well an onset is placed.", "The remaining notes are on the crystal's structure and ground state.", "The gap in r²SCAN+rVV10 is typically 20 to 30% too narrow, by our tests.", "With spin–orbit coupling a gap in r²SCAN+rVV10 is usually too narrow, so it needn't be nearer the real one than the gap without."], "values": {"refractive_index_at_long_wavelengths": 2.68, "electronic_permittivity": 7.2, "refractive_index_at_589_nm": 2.94, "abbe_number": 7.6, "onset_of_direct_absorption_at_1_per_μm_eV": 2.99, "onset_above_band_gap_eV": 0.28, "onset_of_direct_absorption_at_10_per_μm_eV": 3.19, "direct_absorption_at_589_nm_per_μm": 0, "efficiency_of_an_ideal_solar_cell_0.5_μm_thick_by_direct_absorption_percent": 4.0}, "structure": {"cell": {"a": 7.638}, "sites": [["Tl", "6b", 0, 0.5, 0.5], ["Nb", "2a", 0, 0, 0], ["S", "8c", 0.1726, 0.1726, 0.1726]], "relaxed_in": "r²SCAN+rVV10", "starting_structure": "a calculated one from the Materials Project"}, "ground_state": {"method": "r²SCAN+rVV10", "program": "dft", "energy_above_hull_meV_per_atom": 0, "magnetic_order": "none"}, "notes_on_the_results": {"notes": ["Every transition is moved up by 0.51 eV, which without the coupling would make the least direct gap 3.13 eV, as in HSE06. The coupling narrows r²SCAN's least direct gap by 0.13 eV, to 2.48 eV, which the shift makes 2.99 eV. It narrows r²SCAN's band gap by 0.41 eV, and the same change turns the 3.13 eV in HSE06 into 2.71 eV.", "Up to 10 eV, the mean ε₂, smoothed, has peaks of 14 at 4.0 eV, 10 at 5.0 eV, 9.7 at 6.2 eV and 1.9 at 9.6 eV.", "Sunlight (AM1.5G) offers 3.9 mA/cm² above the band gap of 2.71 eV, of which a film 500 nm thick on a mirror, with no reflection at its front, absorbs 1.8 by direct transitions. With only the radiative loss of a perfect absorber with that gap, a film's efficiency would be 4.0%.", "Without the coupling, by the same functional and shift, absorption would reach 1 per μm at 3.13 eV, which is at its band gap of 3.13 eV; the index at 589 nm would be 2.88; the Abbe number would be 8.7; a film's efficiency would be 3.2%.", "HSE06's own gap with the coupling is 2.60 eV, where this spectrum takes 2.71."]}, "run_times": {"this_property": ["r²SCAN single point, 2 runs (8 atoms): 6 s (4×4×4 k-mesh) and 9 s (6×6×6 k-mesh) on 4 vCPUs.", "r²SCAN single point with band energies, 2 runs (8 atoms, 4×4×4 k-mesh): 9 s (bands at 27 k-points) and 10 s (bands at 32 k-points) on 4 vCPUs (AMD EPYC).", "HSE06 single point with band energies (8 atoms, 4×4×4 k-mesh, bands at 1 k-point): 27 s on 16 vCPUs (Intel Xeon 6975P-C).", "r²SCAN+SOC single point with band energies (8 atoms, 4×4×4 k-mesh, with a search for the band edges over many further k-points): 7 s on 16 vCPUs (AMD EPYC).", "r²SCAN+SOC single point with independent-particle optics (8 atoms, 5×5×5 k-mesh, 30×30×30 k-mesh for the optics, 92 empty bands): 12 min on 32 vCPUs (AMD EPYC).", "r²SCAN single point with independent-particle optics (8 atoms, 5×5×5 k-mesh, 30×30×30 k-mesh for the optics, 46 empty bands): 2.6 min on 16 vCPUs (AMD EPYC).", "r²SCAN single point with independent-particle optics (8 atoms, 5×5×5 k-mesh, 46 empty bands): 53 s on 4 vCPUs (AMD EPYC).", "Together these used 7.3 vCPU-hours."]}}